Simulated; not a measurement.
{"formula": "MnZr(BO3)2", "space_group": "R-3", "property": "electronic permittivity and Born charges", "method": {"name": "HSE06 perturbation theory, with the ions held, on the structure from r²SCAN+U (U = 1.7 eV on Mn), in its magnetic order and averaged over that order's domains", "program": "dft", "known_error": "In our tests of HSE06 on 15 magnetic insulators, beside four in which it gave no value or didn't finish, the electronic permittivity was typically 6% from the measured one, and no crystal's mean error was much over 10%, except in two compounds of Eu, whose values were 20 and 51% too high."}, "notes": ["The indices and the reflectance, at normal incidence, hold well below the gap and above the vibrations, and the polarisability is by Clausius and Mossotti's relation. A single permittivity is a mean over directions, and the single index and the reflectance follow from the mean electronic permittivity. The principal indices are listed lowest first, and the birefringence is their spread.", "Tensors have x along a and y in the plane of a and b, and a Born tensor is that of the atom at its site's listed position, with a row for each direction of the field.", "The structure's stability wasn't tested in HSE06.", "The remaining notes are on the crystal's structure and ground state.", "In our tests on oxides of divalent Mn or Ni, the gap in r²SCAN with a U was mostly too narrow, by up to 1.8 eV.", "r²SCAN+U can choose the wrong magnetic order, or give one to a crystal that really has none."], "values": {"electronic_permittivity": 3.48, "refractive_index": 1.87, "principal_refractive_indices": [1.797, 1.9, 1.9], "birefringence": 0.103, "reflectance_below_the_gap": 0.091, "electronic_polarisability_Å3_per_formula_unit": 11.3, "electronic_permittivity_tensor": [[3.61, 0, 0], [0, 3.61, 0], [0, 0, 3.23]], "born_charges_e": [{"site": "Mn", "mean": 2.58, "tensor": [[2.47, -0.06, 0], [0.06, 2.47, 0], [0, 0, 2.8]]}, {"site": "Zr", "mean": 5.28, "tensor": [[5.43, -0.36, 0], [0.36, 5.43, 0], [0, 0, 4.96]]}, {"site": "B", "mean": 2.38, "tensor": [[3.14, 0.32, 0], [-0.32, 3.14, 0], [0, 0, 0.86]]}, {"site": "O", "mean": -2.1, "tensor": [[-1.78, 0.13, 0.39], [0.2, -2.95, 0.61], [0.4, 0.48, -1.58]]}]}, "structure": {"cell": {"a": 4.829, "c": 15.471}, "sites": [["Mn", "3a", 0, 0, 0], ["Zr", "3b", 0, 0, 0.5], ["B", "6c", 0, 0, 0.2487], ["O", "18f", 0.0137, 0.2917, 0.2478]], "relaxed_in": "r²SCAN+U (U = 1.7 eV on Mn)", "starting_structure": "a calculated one from the Open Quantum Materials Database"}, "ground_state": {"method": "r²SCAN+U", "program": "dft", "energy_above_hull_meV_per_atom": 9, "magnetic_order": "antiferromagnetic"}, "run_times": {"this_property": ["HSE06 single point (20 atoms, 18 k-points, spin-polarised): 25 s on 16 vCPUs (AMD EPYC).", "HSE06 DFPT permittivity and Born charges with their ground state (20 atoms, 18 k-points, further k-points of its own for the field's response, spin-polarised): 4.6 min on 16 vCPUs (AMD EPYC).", "Together these used 80 vCPU-minutes."]}}